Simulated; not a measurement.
{"reaction": "[As(C₂H₄NO₂)(OH)₂] + H₂O ⇌ [As(C₂H₄NO₂)(OH)₃]⁻ + H⁺", "what": "Loss of a proton from As(III) with 1 × glycinate, at a net charge of 0", "ligand": {"name": "glycinate", "as_a_neutral_molecule": "C₂H₅NO₂", "SMILES_without_its_movable_protons,_and_with_its_donors_numbered": "[NH2:1]CC([O-:2])=[O:3]"}, "about": "An equilibrium in water at 25 °C and infinite dilution, of the sort that decides what wet etches, cleans and polishes dissolve and keep in solution. A complex here has one central atom, and is given in its lowest form found, with whatever number of bound waters that has. Ions and ligands are crossed to fill series, so many of these species would really precipitate, polymerise or react further, or form too slowly to be seen, and none of that is considered.", "series": ["Loss of a proton from M(III) with 1 × glycinate, at a net charge of 0", "Loss of a proton from As(III) with 1 × L, at a net charge of 0", "Loss of a proton from As(III) with n × glycinate, at a net charge of 0", "Loss of a proton from As(III) with 1 × glycinate, at a net charge of q"], "method": {"solvent": "There are two models of the water, both inside a continuum. The fuller one gives each solute 12 explicit outer waters, beyond any that are bound to its centre. The other has no outer waters. The continuum has no hydrogen bonds, and hydrates small or highly charged ions too weakly, so without outer waters a reaction that neutralises charge is often too favourable by many powers of ten.", "structures": "The learned potential OrbMol-v2, with a cheap continuum and corrections from DFT, searched the number of bound waters, the donors, the protons' places, the shape and the conformation. The lowest forms were then relaxed in B3LYP-D4 by PySCF, in C-PCM water with SMD's radii, with def2-SVP on H to F, def2-TZVP on heavier atoms (less the main groups' f functions), and diffuse functions on N, chalcogens and halogens. They were ranked by their free energy in ωB97M-V, the main method, less 8 kJ/mol for each bound water, which is our estimate of its gain from outer waters. The lowest was given outer waters, as were any close second and any likely form with one or two more bound waters, which may last only among outer ones. The lowest of those was then taken, by that method and the potential's vibrations, or by DFT's own where those were in doubt. It's used in every method. The model with no outer waters uses the form from which that cluster was begun, which needn't be its own lowest. Except under its clusters, a species is described below as it is with no outer waters.", "outer_waters": "The learned potential searched about 250 arrangements of the outer waters on that form, and B3LYP-D4 relaxed the whole of the likeliest cluster in which the solute keeps its protons and ligands. Its vibrations are from one-sided differences of DFT's forces, less the potential's estimate of their anharmonic error. A solute X has the chemical potential of X(H₂O)₁₂, less that of (H₂O)₁₂ at a twelfth of the liquid's concentration. One minimum so stands for the liquid's many arrangements. Bound waters may come off as it relaxes, which leaves more than 12 outer ones, and those further ones are subtracted at water's own chemical potential. The solute's conformation isn't searched again among the waters, so it may keep an inner hydrogen bond that they would really open. A free ligand, or an ion with only water's ligands, usually has the mean of two or three independent searches. Any CCSD(T) value with outer waters is ωB97M-V's, plus what CCSD(T) changes in the reaction without them, in which each proton is for this counted as H₃O⁺ less H₂O. There is none if a species has another form among the waters.", "free_energies": "All methods share the terms for nuclear motion: a rigid rotor with B3LYP-D4's unscaled harmonic vibrations, from differences of its forces, with Grimme's free-rotor entropy for modes under about 100 cm⁻¹. Small imaginary wavenumbers, which waters' nearly free turns often give, count as real. The terms include the spin's multiplicity and the symmetry number, which for a complex and its clusters is that of its donors on the nearest ideal polyhedron, halved if it's chiral and its ligand isn't. A linear complex has the whole molecule's, if that is larger. Other forms, conformers and orbital degeneracy aren't counted. Solutes are at 1 mol/L, and water is the pure liquid.", "energies": "Final energies are single points by PySCF, in the def2-TZVPD basis with density fitting, in SMD's continuum of water at 25 °C, with SMD18's radii for Br and I and at least 2 Å for each metal. Elements past Kr have def2's scalar-relativistic core potentials, and there is no other relativity, no spin–orbit coupling and no counterpoise correction. The second continuum is C-PCM, with 1.2 times the van der Waals radii (1.32 Å for H, and at least 2.4 Å for metals) and no surface tensions. The values in a vacuum are on the same structures. There most ions with two or more negative charges don't bind their last electrons, which only the basis holds in. CCSD(T) is a composite estimate of its basis limit in a vacuum, with ωB97M-V's solvation energy added: Hartree–Fock in quadruple zeta, MP2's correlation extrapolated from triple and quadruple zeta (both by PySCF), and Psi4's DLPNO-CCSD(T) less its local MP2 in triple zeta, with its normal cut-offs, but for a tight one on pairs and looser ones on triples. The bases are jun-cc-pV(n+d)Z for H, B to F and Al to Cl, cc-pwCVnZ for the d block, and aug-cc-pwCVnZ less its highest diffuse shell for the heavier p block, with core potentials from Cu on. The d block's outer cores and the heavier p block's d shells are correlated, and other cores are frozen. On 14 small reactions of ours, the local approximation was 0.014 eV (0.6% of their mean size) from canonical CCSD(T) on average, and at most 0.04 eV (3%), and bound every complex a little too weakly.", "water": "With outer waters, a water molecule's chemical potential is the step from (H₂O)₁₂ to (H₂O)₁₃, by the means of about 16 searches of each. Without them, it's that of one molecule in the continuum, at 55.34 mol/L.", "protons": "With outer waters, the proton's chemical potential is calculated, as the step from (H₂O)₁₂ to H⁺(H₂O)₁₂. Without them it isn't calculated: its hydration free energy is −1112.5 kJ/mol, which Tissandier and colleagues derived from measurements (as given by Kelly, Cramer and Truhlar, J. Phys. Chem. B 111, 408).", "properties": "Charges, spins and Wiberg's bond orders are of ωB97M-V's orbitals in SMD, in intrinsic atomic orbitals that are built on the free atoms' Hartree–Fock orbitals. The frontier levels are that calculation's too, where the lowest empty one is often a diffuse state, and the dipole is about the centre of mass.", "tests": "Of 464 species that were searched again with twice the starts, 13 came out over 14 kJ/mol lower with outer waters, which is 2.5 powers of ten in a constant, and 13 as much higher. The largest fall was 25 kJ/mol. Of 925 searches of outer waters on ions that had several, 1 ended over 25 kJ/mol above their middle one, or the lower of two. Such a stray is left out, but wouldn't be noticed in a complex with a ligand, which nearly always has only one. In 189 reactions with no outer waters, ωB97M-V/def2-QZVPPD was 2.9 kJ/mol from the main method on average (4.2% of their free energies' mean size). In 189 reactions with no outer waters, ωB97M-V by Psi4 was 0.9 kJ/mol from the main method on average (1.3% of their free energies' mean size).", "runs": "The runs below include those on rival forms, whose warnings needn't apply to the forms that are used."}, "no_value_with_outer_waters": "No cluster of [As(C₂H₄NO₂)(OH)₃]⁻ lasted in DFT: in 5 attempts, a ligand came off the centre.", "results": [{"model": "with no outer waters", "equation": "[As(C₂H₄NO₂)(OH)₂] + H₂O ⇌ [As(C₂H₄NO₂)(OH)₃]⁻ + H⁺", "known_error": "Against 184 pKa values of complexes and oxoacids that were measured, or follow from measured constants, ωB97M-V's values with no outer waters were 3.7 powers of ten off on average (61% of their mean size), with a mean error of −1.6. The other methods' average misses were: PBE0-D3(BJ) 3.7, r²SCAN-D4 3.6, LC-ωPBE-D3(BJ) 3.8, CCSD(T) 4.3 (on 98). Between like-charged cases that differ only in the ion or the ligand, the 1583 changes were off by 91% of their measured mean size, and 87% of the 1256 of a power of ten or more had the right sign. Within one oxidation state, the 564 changes were off by 118% of their measured mean size, and 85% of the 363 of a power of ten or more had the right sign. The check of ωB97M-V, whose marks were 2 powers of ten, 50% and 85%, was missed. For the 51 with this case's charges, the mean error was −1.4, with a standard deviation of 3.9. For the 3 with this ion, the mean error was +1.4. Too few have this ligand to give an error for those.", "pKa": {"ωB97M-V": 7.6, "PBE0-D3(BJ)": 10.1, "r²SCAN-D4": 8.6, "LC-ωPBE-D3(BJ)": 10.5, "CCSD(T)": 10.5}, "agreement": "The 5 methods agree in sign, and span 2.9, or 38% of ωB97M-V's value. They share the structures and the model of the water, whose errors aren't in that spread.", "in_another_continuum": {"ωB97M-V in C-PCM": 6.2}}], "free_energy's_parts_kJ_per_mol": {"ωB97M-V energy in a vacuum": 1294.9, "ωB97M-V SMD solvation": -116.5, "the protons' cited hydration": -1112.5, "B3LYP-D4 nuclear motion, with spin and symmetry": -22.8, "total with no outer waters": 43.1}, "species": [{"species": "[As(C₂H₄NO₂)(OH)₂]", "spin": "singlet", "coordination_number": 4, "shape": "seesaw", "opposite_each_other": ["OH and carboxyl O of C₂H₄NO₂"], "bonds_to_the_centre": [{"donor": "amine N of C₂H₄NO₂", "B3LYP-D4_lengths_Å": [2.067], "ωB97M-V_bond_orders": [0.59]}, {"donor": "carboxyl O of C₂H₄NO₂", "B3LYP-D4_lengths_Å": [2.47], "ωB97M-V_bond_orders": [0.17]}, {"donor": "OH", "B3LYP-D4_lengths_Å": [1.797, 1.83], "ωB97M-V_bond_orders": [0.84, 0.77]}], "ωB97M-V_charges_e": {"As": 1.34, "C₂H₄NO₂": -0.46, "OH, on average": -0.44}, "most_positive_proton": {"on": "O", "ωB97M-V_charge_e": 0.408, "B3LYP-D4_bond_length_Å": 0.972}, "ωB97M-V_levels_eV": {"highest filled": -9.626, "lowest empty": 1.08}, "ωB97M-V_dipole_D": 11.43, "ωB97M-V_SMD_solvation_energy_kJ_per_mol": -160.6, "CCSD_T1_diagnostic": 0.0158, "B3LYP-D4_zero_point_energy_kJ_per_mol": 256.4, "symmetry_number": 0.5, "searched": {"relaxations by the learned potential": 176, "constitutions ranked by DFT": 19, "forms that DFT began to relax": 9}, "other_forms": [{"form": "[AsO(C₂H₄NO₂)]", "spin": "singlet", "shape": "trigonal pyramidal", "donors": {"amine N of C₂H₄NO₂": 1, "carboxyl O of C₂H₄NO₂": 1, "O": 1}, "free_energy_above_it_with_no_outer_waters_kJ_per_mol": {"ωB97M-V": 9.7, "PBE0-D3(BJ)": 9.8, "r²SCAN-D4": 9.9, "LC-ωPBE-D3(BJ)": 8.8}}], "B3LYP-D4_harmonic_wavenumbers_cm⁻¹": "54 96 139 148 178 218 266 289 307 389 445 511 574 584 643 692 755 910 951 973 1002 1054 1151 1166 1313 1356 1404 1444 1558 1616 3087 3153 3432 3502 3739 3763", "B3LYP-D4_atoms_Å": "As 0.000 0.000 0.000; N 0.054 -0.546 1.993; C 0.922 -1.696 2.321; C 2.232 -1.657 1.526; O 2.240 -0.914 0.496; O 3.173 -2.375 1.921; H 0.352 0.297 2.500; H -0.916 -0.729 2.276; H 1.129 -1.714 3.400; H 0.390 -2.621 2.054; O -1.518 0.970 0.319; O 0.941 1.515 0.221; H -2.285 0.465 0.002; H 1.883 1.272 0.244", "its_clusters_with_outer_waters": [{"hydrogen_bonds_given_to_the_outer_waters": 4, "hydrogen_bonds_taken_from_them": 4, "ωB97M-V_charge_on_them_e": -0.02, "B3LYP-D4_bonds_to_the_centre_Å": {"amine N of C₂H₄NO₂": [2.038], "carboxyl O of C₂H₄NO₂": [2.452], "OH": [1.798, 1.835]}, "ωB97M-V_chemical_potential_less_that_with_no_outer_waters_kJ_per_mol": -5.7}], "the_first_cluster's_B3LYP-D4_atoms_Å": "As 0.000 0.000 0.000; N -0.396 -0.282 1.979; C 0.565 -1.041 2.804; C 1.964 -1.107 2.198; O 2.074 -0.880 0.968; O 2.918 -1.420 2.965; H -0.536 0.666 2.392; H -1.314 -0.774 2.006; H 0.613 -0.603 3.809; H 0.211 -2.079 2.904; O -1.587 0.904 -0.174; O 0.836 1.580 0.186; H -2.272 0.303 -0.567; H 1.704 1.556 0.680; O 5.027 0.079 2.060; H 4.362 -0.561 2.415; H 5.579 0.318 2.820; O 1.576 5.838 1.020; H 0.874 5.143 1.071; H 1.485 6.350 1.838; O 3.046 1.987 1.650; H 3.806 1.365 1.735; H 3.424 2.863 1.387; O -3.139 1.937 1.834; H -2.528 1.641 1.115; H -2.575 1.939 2.626; O 1.978 2.141 4.209; H 2.386 2.088 3.312; H 2.280 1.328 4.674; O -0.633 2.221 3.394; H -0.546 2.891 2.681; H 0.275 2.167 3.785; O -2.691 -1.970 2.141; H -3.500 -1.426 1.990; H -2.774 -2.299 3.049; O 2.920 -0.213 5.403; H 2.894 -0.749 4.572; H 2.277 -0.634 5.994; O 3.945 4.479 0.965; H 4.275 4.527 0.055; H 3.106 5.008 0.964; O -4.704 -0.233 1.478; H -4.243 0.616 1.712; H -5.610 -0.164 1.813; O -3.637 -0.704 -1.022; H -4.162 -0.329 -1.744; H -4.177 -0.564 -0.209; O -0.288 3.841 1.132; H 0.063 3.022 0.695; H -1.127 4.033 0.687"}, {"species": "[As(C₂H₄NO₂)(OH)₃]⁻", "spin": "singlet", "coordination_number": 4, "shape": "seesaw", "opposite_each_other": ["OH and amine N of C₂H₄NO₂"], "bonds_to_the_centre": [{"donor": "amine N of C₂H₄NO₂", "B3LYP-D4_lengths_Å": [2.64], "ωB97M-V_bond_orders": [0.16]}, {"donor": "OH", "B3LYP-D4_lengths_Å": [1.802, 1.844, 1.869], "ωB97M-V_bond_orders": [0.81, 0.75, 0.71]}], "ωB97M-V_charges_e": {"As": 1.31, "C₂H₄NO₂": -0.8, "OH, on average": -0.5}, "most_positive_proton": {"on": "O", "ωB97M-V_charge_e": 0.395, "B3LYP-D4_bond_length_Å": 0.971}, "ωB97M-V_levels_eV": {"highest filled": -8.848, "lowest empty": 1.166}, "ωB97M-V_dipole_D": 14.16, "ωB97M-V_SMD_solvation_energy_kJ_per_mol": -307.9, "CCSD_T1_diagnostic": 0.0155, "B3LYP-D4_zero_point_energy_kJ_per_mol": 285.1, "symmetry_number": 1, "searched": {"relaxations by the learned potential": 176, "constitutions ranked by DFT": 17, "forms that DFT began to relax": 9}, "other_forms": [{"form": "[AsO(C₂H₄NO₂)(OH)]⁻", "spin": "singlet", "shape": "trigonal pyramidal", "donors": {"amine N of C₂H₄NO₂": 1, "OH": 1, "O": 1}, "free_energy_above_it_with_no_outer_waters_kJ_per_mol": {"ωB97M-V": 10.7, "PBE0-D3(BJ)": 8.6, "r²SCAN-D4": 8.6, "LC-ωPBE-D3(BJ)": 7.3}}], "B3LYP-D4_harmonic_wavenumbers_cm⁻¹": "30 46 69 84 136 156 181 199 242 257 276 283 346 409 510 525 556 590 640 673 768 889 903 926 953 1030 1097 1164 1229 1286 1363 1415 1458 1569 1586 3015 3071 3160 3488 3568 3751 3778", "B3LYP-D4_atoms_Å": "As 0.000 0.000 0.000; N 2.138 0.893 1.266; C 2.155 0.684 2.710; C 1.186 1.587 3.483; O 0.404 2.344 2.834; O 1.236 1.518 4.738; H 2.857 0.320 0.822; H 2.352 1.865 1.034; H 1.865 -0.359 2.924; H 3.154 0.828 3.160; O -1.503 -0.236 -1.085; O -0.727 1.554 0.551; O 1.027 0.629 -1.396; H -1.494 -1.146 -1.423; H -0.242 1.864 1.368; H 0.442 0.761 -2.161"}], "run_times": ["a search by a learned potential (OrbMol-v2, with a cheap continuum), with single points and forces by B3LYP-D4 in C-PCM water in PySCF, 2 runs (16 to 17 atoms): 349 to 433 s each on 8 vCPUs (AMD EPYC).", "relaxation of the likeliest forms by B3LYP-D4 in C-PCM water, in PySCF, 2 runs (16 to 17 atoms): 334 to 524 s each on 8 vCPUs (AMD EPYC).", "a search by a learned potential (OrbMol-v2, with a cheap continuum), with single points by B3LYP-D4 in C-PCM water in PySCF (3 atoms): 18 s on 8 vCPUs (AMD EPYC).", "relaxation of the likeliest forms by B3LYP-D4 in C-PCM water, in PySCF (3 atoms): 17 s on 4 vCPUs (AMD EPYC).", "vibrations by B3LYP-D4 in C-PCM water, in PySCF, 2 runs (3 to 11 atoms): 5 to 176 s each on 4 vCPUs (AMD EPYC).", "def2-TZVPD single points in PySCF, in four functionals in SMD water, and in ωB97M-V also in C-PCM and a vacuum, 9 runs (3 to 16 atoms): 11 to 385 s each on 4 vCPUs (AMD EPYC, Intel Xeon).", "vibrations by B3LYP-D4 in C-PCM water, in PySCF, 3 runs (13 to 16 atoms): 147 to 206 s each on 16 vCPUs (AMD EPYC, Intel Xeon).", "a search of outer waters by a learned potential (OrbMol-v2, with a cheap continuum), 2 runs (50 to 52 atoms): 933 to 1,557 s each on 32 vCPUs (AMD EPYC).", "relaxation with outer waters by B3LYP-D4 in C-PCM water, in PySCF, 2 runs (50 to 52 atoms): 455 to 581 s each on 16 vCPUs (Intel Xeon).", "vibrations with outer waters by B3LYP-D4 in C-PCM water, in PySCF, 2 runs (50 atoms): 1,187 to 1,722 s each on 32 vCPUs (AMD EPYC, Intel Xeon).", "def2-TZVPD single points in PySCF, in three functionals in SMD water (50 atoms): 933 s on 16 vCPUs (AMD EPYC)."]}